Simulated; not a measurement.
{"formula": "Cs2K3TlF6", "space_group": "C2/m", "property": "electric field gradients and quadrupole couplings", "method": {"name": "r²SCAN", "program": "dft", "known_error": "In our tests on 74 crystals, 83 quadrupole couplings of various elements lay typically 10% from the measured ones, and within 25% four times in five, though small ones can be far off."}, "notes": ["The gradients are for atoms at rest. Vzz is the tensor's principal value of largest size. A coupling is the size of eQVzz/h, for the isotope's tabulated quadrupole moment Q (Stone, IAEA, INDC(NDS)-0833, 2021). A site's number counts its element's sites in the structure's order.", "Spin–orbit coupling is left out, which can move the gradients at and beside Tl. In our tests it moved some heavy elements' by next to nothing, and Bi's in Bi₂Se₃ by over half.", "We haven't compared a gradient at Tl with measurement, so the known error doesn't cover it.", "The remaining notes are on the crystal's structure and ground state.", "Without spin–orbit coupling, the gap in r²SCAN of a halide of Tl or Pb is typically about 10% too narrow.", "With spin–orbit coupling a gap in r²SCAN is usually too narrow, so it needn't be nearer the real one than the gap without."], "caution": "Some of these results are doubtful; see the notes after them.", "structure": {"cell": {"a": 17.279, "b": 3.938, "c": 7.952, "beta": 103.54}, "sites": [["Cs", "4i", 0.3335, 0, 0.1704], ["K", "2a", 0, 0, 0], ["K", "4i", 0.3357, 0, 0.6655], ["Tl", "2c", 0, 0, 0.5], ["F", "4i", 0.1576, 0, 0.1017], ["F", "4i", 0.1675, 0, 0.5602], ["F", "4i", 0.4939, 0, 0.7529]], "relaxed_in": "r²SCAN", "starting_structure": "a calculated one from the Alexandria database"}, "values": {"sites": {"Cs": {"Vzz_1e21_V_per_m2": -5.85, "asymmetry": 0.49, "isotope": "133Cs", "quadrupole_coupling_size_MHz": 0.485, "highest_NQR_line_MHz": 0.101}, "K1": {"Vzz_1e21_V_per_m2": -1.79, "asymmetry": 0.34, "Vzz_axis": "at 22° to its shortest bond (to F)", "isotope": "39K", "quadrupole_coupling_size_MHz": 2.61, "highest_NQR_line_MHz": 1.33}, "K2": {"Vzz_1e21_V_per_m2": 1.35, "asymmetry": 0.88, "Vzz_axis": "at 42° to its shortest bond (to F)", "isotope": "39K", "quadrupole_coupling_size_MHz": 1.98, "highest_NQR_line_MHz": 1.11}, "Tl": {"Vzz_1e21_V_per_m2": -3.93, "asymmetry": 0.7}, "F1": {"Vzz_1e21_V_per_m2": -0.2, "asymmetry": 0.06}, "F2": {"Vzz_1e21_V_per_m2": 1.94, "asymmetry": 0.03}, "F3": {"Vzz_1e21_V_per_m2": -1.84, "asymmetry": 0.08}}}, "ground_state": {"method": "r²SCAN", "program": "dft", "energy_above_hull_meV_per_atom": 31, "magnetic_order": "none"}, "notes_on_the_results": {"notes": ["Where the asymmetry is near 1, Vzz's sign and axis say little."]}, "run_times": {"this_property": ["r²SCAN single point with electric field gradients (12 atoms, 160 k-points): 35 s on 4 vCPUs (Intel Xeon)."]}}